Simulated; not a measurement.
{"formula": "C11H9N3O", "space_group": "P-1", "property": "effective masses", "method": {"name": "r²SCAN+rVV10 without spin–orbit coupling or phonons, as the bare bands' conductivity masses, averaged over each edge's carriers at 300 K", "program": "The DFT code and BoltzTraP2 26.3.1"}, "notes": ["A carrier's mass is the harmonic mean over directions.", "The distance to the next band is the least at one k-point, among the states within 0.1 eV of the edge.", "A density-of-states mass gives the effective density of states at 300 K, and can lie under the conductivity mass where a band isn't parabolic.", "Values are capped at 50 mₑ. A heavier mass is only rough, and the interpolation's noise can make it far too light.", "Coordinates of k are in the reciprocal axes of the conventional cell.", "The remaining notes are on the crystal's structure and ground state.", "In a crystal of molecules, the gap in r²SCAN+rVV10 was typically 35 to 45% narrower than by G₀W₀ in our tests."], "structure": {"cell": {"a": 5.904, "b": 7.342, "c": 10.957, "alpha": 82.64, "beta": 85.72, "gamma": 68.16}, "sites": [["C", "2i", 0.0065, 0.1309, 0.1526], ["C", "2i", 0.0098, 0.6119, 0.1827], ["C", "2i", 0.0732, 0.815, 0.7302], ["C", "2i", 0.097, 0.176, 0.3548], ["C", "2i", 0.1898, 0.7219, 0.4677], ["C", "2i", 0.1959, 0.6647, 0.341], ["C", "2i", 0.2297, 0.5601, 0.115], ["C", "2i", 0.2525, 0.0661, 0.1187], ["C", "2i", 0.3454, 0.1096, 0.3212], ["C", "2i", 0.4215, 0.0548, 0.2042], ["C", "2i", 0.4152, 0.6145, 0.2728], ["H", "2i", 0.1276, 0.8579, 0.9133], ["H", "2i", 0.1544, 0.3899, 0.8549], ["H", "2i", 0.1658, 0.2408, 0.5233], ["H", "2i", 0.2647, 0.7638, 0.7052], ["H", "2i", 0.244, 0.5168, 0.0228], ["H", "2i", 0.312, 0.0226, 0.0273], ["H", "2i", 0.3848, 0.9995, 0.8187], ["H", "2i", 0.4233, 0.3824, 0.6878], ["H", "2i", 0.4767, 0.1025, 0.3873], ["O", "2i", 0.3735, 0.7273, 0.5102], ["N", "2i", -0.0077, 0.6642, 0.296], ["N", "2i", 0.0319, 0.2335, 0.4733], ["N", "2i", 0.4329, 0.5621, 0.1595]], "relaxed_in": "r²SCAN+rVV10", "starting_structure": "a measured one from the Crystallography Open Database"}, "values": {"electron_mass_mₑ": 16, "electron_masses_by_direction_mₑ": {"at 6° from [101]": 8.9, "at 25° from the normal to the bc plane": 15, "at 18° from b": "over 50"}, "electron_density_of_states_mass_mₑ": 13, "effective_density_of_conduction_states_at_300_K_per_cm3": 1.2e+21, "conduction_bottom_at": "near k = (0.29, 0.61, −0.24)", "distance_to_the_next_conduction_band_eV": 0.06, "hole_mass_mₑ": 9.7, "hole_masses_by_direction_mₑ": {"at 12° from [1−1−1]": 5.2, "at 25° from a": 16, "at 22° from b": 18}, "hole_density_of_states_mass_mₑ": 8.0, "effective_density_of_valence_states_at_300_K_per_cm3": 5.7e+20, "valence_top_at": "zone-boundary point k = (0, 0.5, 0)", "distance_to_the_next_valence_band_eV": 0.01}, "ground_state": {"method": "r²SCAN+rVV10", "program": "dft", "energy_above_hull_meV_per_atom": 221, "magnetic_order": "none"}, "notes_on_the_results": {"notes": ["Electrons, whose edge lies at a point near k = (0.29, 0.61, −0.24): 8.90 mₑ at 6° from [101], 14.8 at 25° from the normal to the bc plane and 95 at 18° from b, with a harmonic mean of 15.7. Their density-of-states mass, with all bands and valleys, is 13.0 mₑ. At the edge's own wavevector, the next band lies 0.26 eV higher. Among the states within 0.1 eV of the edge, that vertical distance falls to about 0.06 eV."], "on_the_method": {"known_error": "We have no test on crystals of molecules or on bands as narrow as its electrons' and holes', whose masses depend strongly on the functional, and whose real carriers often hop as small polarons."}}, "run_times": {"this_property": ["r²SCAN+rVV10 single point with band energies, 5 runs (48 atoms, 24 k-points): from 6 s (bands at 1 k-point) to 30 s (bands at 320 k-points) on 16 vCPUs (AMD EPYC), summing to 1.8 min.", "BoltzTraP2, band interpolation and Boltzmann transport (48 atoms, 6 bands, 330 irreducible k-points): 3 s on 4 vCPUs (AMD EPYC).", "Together these used 28 vCPU-minutes."]}}